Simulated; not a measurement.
{"formula": "TaNb14W", "space_group": "Cmmm", "property": "Bader charges", "method": {"name": "r²SCAN, with Bader's analysis of the density", "program": "our DFT code", "known_error": "In our tests on over 100 crystals, our DFT code's and VASP's mean charges of an element differed by 0.01 e in the median, and by about 0.3 e at most, in perchlorates, where our DFT code's match a calculation with all the electrons."}, "notes": ["Sites are numbered by element in the order of the structure's list, and are given only where an element's atoms differ by 0.05 e or more.", "A Bader charge is not an oxidation state: in a salt it's usually smaller, and in an alloy it also counts how the atoms share the space.", "Our own script averages the atoms' charges, and gives any maximum of the density on a bond between two like atoms of a non-metal or metalloid to those atoms.", "Electrons between the atoms, as in an electride, count as an atom's unless the density has a maximum there.", "The values leave out spin–orbit coupling."], "values": {"mean_charges_e": {"Ta": -0.09, "Nb": 0.08, "W": -1.0}, "charges_of_unlike_sites_e": {"Nb1": -0.01, "Nb2": -0.01, "Nb3": 0.23, "Nb4": -0.02, "Nb5": 0.06, "Nb6": 0.11}, "mean_basin_volumes_Å3": {"Ta": 18.6, "Nb": 17.6, "W": 21.4}}, "structure": {"cell": {"a": 6.581, "b": 9.306, "c": 9.333}, "sites": [["Ta", "2a", 0, 0, 0], ["Nb", "2c", 0.5, 0, 0.5], ["Nb", "2d", 0, 0, 0.5], ["Nb", "4e", 0.25, 0.25, 0], ["Nb", "4f", 0.25, 0.25, 0.5], ["Nb", "8n", 0, 0.2484, 0.2486], ["Nb", "8o", 0.2541, 0, 0.2459], ["W", "2b", 0.5, 0, 0]], "relaxed_in": "r²SCAN", "starting_structure": "a calculated one from the Alexandria database"}, "ground_state": {"method": "r²SCAN", "program": "our DFT code", "energy_above_hull_meV_per_atom": 12, "magnetic_order": "none"}, "run_times": {"this_property": ["Our DFT code, r²SCAN single point with Bader charges (16 atoms, 800 k-points): 40 s on 16 vCPUs (AMD EPYC)."]}}